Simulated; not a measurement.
{"formula": "La4Cu2Sn5", "space_group": "C2/m", "property": "optical response and colour of a metal", "method": {"name": "r²SCAN", "program": "dft", "known_error": "In our tests on 21 metals, its reflectance near 633 nm missed the measured one by 4 percentage points in the median, but by 19 to 28 in copper, TiN and AuAl₂, and in an earlier test by 38 in VN."}, "notes": ["The spectrum is that of independent particles, without local fields or spin–orbit coupling. The free electrons' damping isn't calculated, but taken as 0.1 eV. The transitions between bands are smeared by 0.1 eV, and their lifetimes, which would smooth peaks and dips, are left out.", "A reflectance is a flat surface's at normal incidence, and the colour is that of its mirror reflection in daylight. They and ε are means over polarisations. The film is free-standing and has that mean ε, and the sunlight is AM1.5G. The sphere is far smaller than the wavelength, and a value for a range is a mean over photon energy.", "r²SCAN misplaces the f levels of La, so the transitions from or to them are unreliable.", "The lowest plasmon is taken as the first energy at which ε₁ rises through zero with an ε₂ under 2, or under 5 if that zero is sharp. The strongest peak of energy loss can lie far higher. Over 8 eV ε₁ often grazes zero, so the plasmon can be many eV wide, and another zero could have counted. Its energy hasn't been tested against measurement."], "structure": {"cell": {"a": 14.793, "b": 4.674, "c": 11.231, "beta": 130.16}, "sites": [["La", "4i", 0.065, 0, 0.7247], ["La", "4i", 0.3329, 0, 0.7143], ["Cu", "4i", 0.2351, 0, 0.1399], ["Sn", "2a", 0, 0, 0], ["Sn", "4i", 0.3541, 0, 0.0224], ["Sn", "4i", 0.3762, 0, 0.4478]], "relaxed_in": "r²SCAN", "starting_structure": "a guess, made by putting other elements into another crystal's structure, and relaxing or resizing it with learned potentials"}, "values": {"unscreened_plasma_energy_of_free_electrons_eV": 1.94, "least_unscreened_plasma_energy_over_polarisations_eV": 1.09, "polarisation_of_plasmon_and_onset": "in the direction in which the crystal conducts best", "lowest_plasmon_eV": 12.63, "interband_onset_eV": null, "reflectance_percent": {"450 nm": 50, "550 nm": 54, "633 nm": 53, "650 nm": 53}, "permittivity_at_633_nm": {"ε1": 3.5, "ε2": 23}, "interband_ε2": {"0.5 eV": 61, "0.75 eV": 36, "1 eV": 26, "1.25 eV": 28, "1.5 eV": 24, "2 eV": 23, "3 eV": 13, "5 eV": 8.7}, "colour_CIELAB": {"L*": 78, "a*": 0, "b*": 4, "C*": 4}, "sunlight_absorbed_by_an_opaque_piece_percent": 46, "daylight_through_a_10_nm_film_percent": 24, "width_of_hyperbolic_range_eV": 0.0, "absorption_of_a_small_sphere_in_water_um2_per_um3": {"400 to 700 nm": 15, "700 to 1350 nm": 4.8}, "mean_interband_ε2_from_800_to_2500_nm": 32}, "ground_state": {"method": "r²SCAN", "program": "dft", "energy_above_hull_meV_per_atom": 5, "magnetic_order": "none"}, "notes_on_the_results": {"notes": ["The free electrons' plasma energy is 1.94 eV (2.4 at 8° from a, 2.1 along b and 1.1 nearly perpendicular to the ab plane). The plasmon is given for light polarised in the direction in which the crystal conducts best. That polarisation's ε₁ first rises through zero at 0.21 eV, but with an ε₂ of 167 that is too damped to count as a plasmon. The lowest zero that is sharp, or has little loss, is the plasmon at 12.63 eV.", "For light polarised in the direction in which the crystal conducts best, the ε₂ of the transitions between bands is already over 1 at 0.3 eV, the lowest energy that is looked at, so no onset is given. A clear window, in which it stays under 1 just above the plasmon, is looked for only where the plasmon lies under 5 eV.", "At 633 nm, depending on the polarisation, the reflectance runs from 48 to 58%, a contrast of 10 points.", "The absorption of a small sphere of it in water has no strong, clear peak between 0.5 and 5 eV, but rises to 61 μm² per μm³ by 5 eV. The sphere's plasmon needs ε₁ near −3.5 and a small ε₂.", "From 1.98 eV to 3.91 eV, ε₁ is negative for one polarisation and positive for another, and that is the widest of several such stretches. But to count as hyperbolic it has to be larger in size than ε₂ in both, and no such range is 0.05 eV wide. Within that stretch it comes nearest at 2.39 eV, where ε is −5.0 + 14i at 6° from a and 5.6 + 16i nearly perpendicular to the ab plane."]}, "run_times": {"this_property": ["r²SCAN single point with independent-particle optics (11 atoms, 225 k-points, 207 bands, k·p interpolation between the k-points): 95 s on 16 vCPUs (AMD EPYC)."]}}